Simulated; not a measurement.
{"formula": "Cs2Pt", "space_group": "P6_3/mmc", "property": "large polarons", "method": {"name": "r²SCAN, by Fröhlich's model and Feynman's solution of it, from the band masses, the Born charges and the vibrations at Γ", "program": "dft", "known_error": "In our tests on six simple semiconductors and halides, the electrons' coupling lay within 20% of the value that follows from measurements in five (listed by Devreese, arXiv:cond-mat/0004497) and was half of it in CuCl (whose measured phonon we took from memory), and holes, edges of d or f bands and compounds of Pb, Bi or Po weren't tested."}, "notes": ["Spin–orbit coupling is left out. Where an edge is made of the levels of Pt, other than s levels, it can change that carrier's mass severalfold, and the other values change with the mass.", "Masses are in electron masses, at the polar phonons' energy from each band edge, and α is the Fröhlich coupling. The model leaves out short-range forces, which can trap a carrier whatever its α.", "Here k is in the reciprocal vectors of the cell that is given.", "The remaining notes are on the crystal's structure and ground state.", "A real form can lie above another if it is made at high pressure or temperature. DFT can also misrank two forms, as r²SCAN puts rutile above anatase, and hcp Co above bcc.", "In an intermetallic compound, boride, carbide or silicide of a transition metal, the gap in r²SCAN can be too wide as well as too narrow.", "With spin–orbit coupling a gap in r²SCAN is usually too narrow, so it needn't be nearer the real one than the gap without."], "caution": "Some of these results are doubtful; see the notes after them.", "structure": {"cell": {"a": 5.776, "c": 7.898}, "sites": [["Cs", "2a", 0, 0, 0], ["Cs", "2c", "1/3", "2/3", 0.25], ["Pt", "2d", "1/3", "2/3", 0.75]], "relaxed_in": "r²SCAN", "starting_structure": "a calculated one from the Materials Project"}, "values": {"electron_frohlich_coupling": null, "electron_polaron_binding_meV": null, "electron_polaron_mass_m_e": null, "hole_frohlich_coupling": null, "hole_polaron_binding_meV": null, "hole_polaron_mass_m_e": null, "mean_longitudinal_polar_phonon_meV": null}, "ground_state": {"method": "r²SCAN", "program": "dft", "energy_above_hull_meV_per_atom": 66, "magnetic_order": "none"}, "notes_on_the_results": {"notes": ["A polar vibration is so soft that the coupling depends on small errors in the forces. The lowest polar one lies at 23 cm⁻¹, and its kinetic energy is 55% Pt and 45% Cs. Adding (2.5 meV)² to the square of each vibration's energy changes the coupling by more than our limit of 8%.", "ε∞ is 6.23 and ε₀ is 26.0, and 1/ε∞ − 1/ε₀, as a mean over directions, is 0.120. The longitudinal polar modes that screen most lie between 7 and 11 meV. Of all this, only ε∞ counts as a value.", "Electrons, at a point near k = (0.28, 0, 0.46): the conductivity mass is 0.53, and α uses ⟨√m⟩² = 0.71. Summed over the polar modes, α is 3.98, and with a mean phonon of 8 meV the length √(ħ/2mω) is 25.4 Å. The polaron is bound by 35.3 meV, and its mass is 3.1. With the band's anisotropy, the coupling is taken to add to the polaron's mass as α = 5.77 would in a round band. By direction and band, the masses run from about 0.21 to 2.6 or more, so one mass stands for them only roughly. The polaron's mass is unsure, since at so strong a coupling it rises steeply with any error in α, and the carrier may trap itself. Another valley at Γ, 0.08 eV further from the gap, is left out. None of these numbers for the electrons counts as a value, since they rest on that soft vibration.", "Holes, at Γ: the conductivity mass is 3.0, and α uses ⟨√m⟩² = 3.0, over 2 bands. Summed over the polar modes, α is 8.68, and with a mean phonon of 8 meV the length √(ħ/2mω) is 12.4 Å. The polaron is bound by 89.2 meV, and its mass is 270. With the band's anisotropy, the coupling is taken to add to the polaron's mass as α = 9.60 would in a round band. The bands' mixing, which is left out, would make the polaron heavier. By direction and band, the masses run from about 1.4 to 8.1 or more, so one mass stands for them only roughly. The polaron's binding and mass are unsure, since so strongly coupled a carrier may well trap itself and hop, which a large polaron's model doesn't describe. None of these numbers for the holes counts as a value, since they rest on that soft vibration, and since in r²SCAN another valley at H, or a flat stretch of the band, lies within 0.05 eV of their edge, and the model leaves that out.", "The remaining notes are on the crystal's structure and ground state.", "Another structure of this formula, one from our own calculations in space group Pnma, lies 35 meV per atom below the crystal."]}, "run_times": {"this_property": ["r²SCAN DFPT Γ-point phonons, permittivity and Born charges with their ground state (6 atoms, 100 k-points, further k-points of its own for the field's response): 21 s on 16 vCPUs (AMD EPYC).", "r²SCAN DFPT Γ-point phonons with their ground state (6 atoms, 384 k-points): 39 s on 16 vCPUs (AMD EPYC).", "r²SCAN single point with band energies (6 atoms, 48 k-points, bands at 197 k-points): 6 s on 16 vCPUs (AMD EPYC).", "r²SCAN single point with band energies, 8 runs (6 atoms, 48 k-points): from 5 s (bands at 1 k-point) to 14 s (bands at 58 k-points) on 4 vCPUs (AMD EPYC), summing to 74 s.", "Together these used 23 vCPU-minutes."]}}